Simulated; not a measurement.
{"formula": "DyCdGa", "space_group": "P-62m", "property": "optical response and colour of a metal", "method": {"name": "r²SCAN", "program": "our DFT code", "known_error": "In our tests on 21 metals, its reflectance near 633 nm missed the measured one by 4 percentage points in the median, but by 19 to 28 in copper, TiN and AuAl₂, and in an earlier test by 38 in VN."}, "notes": ["The spectrum is that of independent particles, without local fields or spin–orbit coupling. The free electrons' damping isn't calculated, but taken as 0.1 eV. The transitions between bands are smeared by 0.1 eV, and their lifetimes, which would smooth peaks and dips, are left out.", "A reflectance is a flat surface's at normal incidence, and the colour is that of its mirror reflection in daylight. They and ε are means over polarisations. The film is free-standing and has that mean ε, and the sunlight is AM1.5G. The sphere is far smaller than the wavelength, and a value for a range is a mean over photon energy. The dip is the lowest clear local minimum from 390 to 750 nm, and its place is only rough.", "The 4f electrons of Dy are held in the core, so every transition from or to them is missing.", "The lowest plasmon is taken as the first energy at which ε₁ rises through zero with an ε₂ under 2, or under 5 if that zero is sharp. The strongest peak of energy loss can lie far higher. Over 8 eV ε₁ often grazes zero, so the plasmon can be many eV wide, and another zero could have counted. Its energy hasn't been tested against measurement.", "The remaining notes are on the crystal's structure and ground state.", "Dy is calculated as trivalent, with its 4f electrons held in the core, so their moment and levels are left out. Its PAW file is pslibrary's, regenerated with an added f projector that was set by agreement with VASP."], "values": {"unscreened_plasma_energy_of_free_electrons_eV": 1.72, "least_unscreened_plasma_energy_over_polarisations_eV": 1.24, "polarisation_of_plasmon_and_onset": "along c", "lowest_plasmon_eV": 12.37, "interband_onset_eV": null, "reflectance_percent": {"450 nm": 57, "550 nm": 54, "633 nm": 54, "650 nm": 54}, "permittivity_at_633_nm": {"ε1": 5.0, "ε2": 25}, "dip_in_reflectance": {"wavelength_nm": 570, "reflectance_percent": 53}, "interband_ε2": {"0.5 eV": 23, "0.75 eV": 33, "1 eV": 40, "1.25 eV": 33, "1.5 eV": 30, "2 eV": 24, "3 eV": 17, "5 eV": 6.8}, "colour_CIELAB": {"L*": 79, "a*": 0, "b*": -3, "C*": 3}, "sunlight_absorbed_by_an_opaque_piece_percent": 43, "daylight_through_a_10_nm_film_percent": 18, "width_of_hyperbolic_range_eV": 0.0, "absorption_of_a_small_sphere_in_water_um2_per_um3": {"400 to 700 nm": 11, "700 to 1350 nm": 3.8}, "mean_interband_ε2_from_800_to_2500_nm": 33}, "structure": {"cell": {"a": 7.196, "c": 4.373}, "sites": [["Dy", "3f", 0.4241, 0, 0], ["Cd", "3g", 0.7511, 0, 0.5], ["Ga", "1a", 0, 0, 0], ["Ga", "2d", "1/3", "2/3", 0.5]], "relaxed_in": "r²SCAN", "starting_structure": "a calculated one from the Materials Project"}, "ground_state": {"method": "r²SCAN", "program": "our DFT code", "energy_above_hull_meV_per_atom": 0, "magnetic_order_without_4f_moments": "none"}, "notes_on_the_results": {"notes": ["The free electrons' plasma energy is 1.72 eV (1.2 across c and 2.4 along c). The plasmon is given for light polarised along c, where the crystal conducts best. That polarisation's ε₁ first rises through zero at 0.30 eV, but with an ε₂ of 46 that is too damped to count as a plasmon. The lowest zero that is sharp, or has little loss, is the plasmon at 12.37 eV.", "Up to 8 eV, the mean ε₂ of the transitions between bands has a local peak of 41 at 1.0 eV. For light polarised along c, the ε₂ of the transitions between bands is already over 1 at 0.3 eV, the lowest energy that is looked at, so no onset is given. A clear window, in which it stays under 1 just above the plasmon, is looked for only where the plasmon lies under 5 eV.", "At 633 nm, depending on the polarisation, it reflects 56% across c and 50% along c, a contrast of 5 points by the unrounded values.", "The absorption of a small sphere of it in water has no strong, clear peak between 0.5 and 5 eV, but rises to 79 μm² per μm³ by 5 eV. The sphere's plasmon needs ε₁ near −3.5 and a small ε₂.", "From 2.84 eV to 3.20 eV, ε₁ is negative for one polarisation and positive for another. But to count as hyperbolic it has to be larger in size than ε₂ in both, and no such range is 0.05 eV wide. Within that stretch it comes nearest at 3.12 eV, where ε is −7.6 + 15i across c and 1.5 + 16i along c."]}, "run_times": {"this_property": ["Our DFT code, r²SCAN single point with independent-particle optics (9 atoms, 360 k-points, 71 empty bands): 39 min on 4 vCPUs (AMD EPYC)."]}}